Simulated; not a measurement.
{"material": "Ca₂N on ZnO(0001)", "family": "contacts to zinc oxide and gallium oxide", "design": {"semiconductor": "ZnO", "face": "(0001)", "contact": "Ca2N"}, "name": "Ca₂N on ZnO(0001)", "semiconductor": "ZnO", "semiconductor_face": "(0001)", "contact": "Ca2N", "contact_structure": "relaxed from COD 2200084", "contact_space_group": "R-3m", "spin": "none, so any magnetic order is left out", "terminating_element": null, "segregated_element": null, "method": "Periodic cells of alternating semiconductor and contact, each with two interfaces and its own orientation of the contact, which takes the strain. The learned potential PET-MAD chose each cell's endings and arrangement. Our DFT code then relaxed all but the semiconductor's middle in r²SCAN (PAW, 480 eV). A barrier joins r²SCAN's Fermi level to the bulk's HSE06 band edges through the electrostatic potential in that middle, with spin–orbit coupling in the valence edge. It is the named face's, and the interface energy is the mean of that face's and the opposite one's. The interface energy is against the bulk semiconductor and the strained contact, whose strain energy is the learned potential's, at the chemical potentials given, which are in the middle of any range that is left free, and against the pure element for any added atoms. That with no reservoir has each cell at the potentials that favour it least, of those that the two crystals allow. A relaxation has settled once its forces are under 0.12 eV/Å and the next step promises under 0.03 eV, or once they are under 0.35 eV/Å and two steps have gained under 0.03 eV.", "check_against_measurements": {"summary": "This method failed its comparison with measurements on such contacts. Against published electron barriers of 28 contacts on ZnO and β-Ga₂O₃, it was 0.57 eV off (root mean square), and 0.28 eV too low on average. The difference between two contacts was 0.75 eV off, which is worse than the 0.25 eV of predicting none, as it makes barriers vary with the metal far more than measured ones do. Compounds and interface energies are unchecked. That comparison came before the search was made to favour stoichiometric faces, and a rerun of most of its cases was still worse than predicting none. The calculated gaps of ZnO and β-Ga₂O₃ are only 2.50 and 4.19 eV, against a measured 3.35 (as quoted in Allen's thesis, University of Canterbury, 2008) and 4.88 (as quoted by Mock et al., Physical Review B 96, 245205, 2017), so hole barriers are probably too low. So these values are this method's, and aren't known to be a real contact's.", "properties": {}}, "notes": ["on this polar face the barrier is rough, as the potential's slope in the semiconductor's middle is followed in a straight line to the face", "every interface is clean and at 0 K; the search lets the outer 3 to 4 Å of each crystal mix, which for a reactive metal can take up most or all of the contact, as that may be only 11 Å thick", "the search is short and can miss the lowest arrangement, and the barriers have no image lowering or band bending", "the k-mesh is shifted to leave out the zone's centre, so states at a band's very edge aren't sampled; a negative barrier means that the Fermi level lies in the band, and its size is rough", "VASP supplied the band edges' small steps from the k-mesh to the true extrema, and the spin–orbit shift", "in choosing the cells, any more or less O than a stoichiometric face has was priced at whichever end of the semiconductor's range of chemical potentials favours it least", "the search could add or remove outer atoms, so the element that meets the contact needn't be the one that usually ends this face"], "caution": "Some of these results are doubtful; see the notes after them.", "electron_barrier_eV": -0.38, "hole_barrier_eV": 2.88, "hse06_band_gap_eV": 2.5, "interface_energy_J_per_m2": -4.81, "interface_energy_with_no_reservoir_J_per_m2": -1.97, "values_are": "means over the cells", "cells_without_a_result": 0, "barrier_standard_error_eV": 0.27, "barrier_standard_error_is": "from the 0.27 eV by which such a contact's cells usually scatter", "chemical_potentials_against_the_elements_eV": {"Zn": -1.64, "O": -1.64, "Ca": -0.67, "N": -1.35}, "cells": [{"contact_face": "(0001)", "contact_strains_percent": [4.2, 4.2], "area_angstrom2": 36.3, "formula": "Ca19N6O37Zn32", "electron_barrier_eV": -0.38, "hole_barrier_eV": 2.88, "interface_energy_J_per_m2": -4.81, "rough_electron_barrier_at_the_opposite_face_eV": -0.18, "depth_of_the_deepest_atom_whose_bonding_differs_from_the_bulks_angstrom": 5.9, "k_mesh": [6, 6, 1], "largest_force_eV_per_angstrom": 0.081, "relaxation_settled": true, "thickest_mixed_layer_angstrom": 3.5, "contact_atoms": 25, "contact_atoms_over_3.6_angstrom_from_the_semiconductors": 9, "structure_from_the_learned_potential": {"lattice_angstrom": [[6.478, 0.0, 0.0], [-3.239, 5.61, 0.0], [-1.215, 0.965, 38.829]], "species": ["O", "O", "Ca", "Ca", "O", "O", "O", "O", "Zn", "Zn", "Zn", "Zn", "O", "O", "O", "O", "Zn", "Zn", "Zn", "Zn", "O", "O", "O", "O", "Zn", "Zn", "Zn", "Zn", "O", "O", "O", "O", "Zn", "Zn", "Zn", "Zn", "O", "O", "O", "O", "Zn", "Zn", "Zn", "Zn", "O", "O", "O", "O", "Zn", "Zn", "Zn", "Zn", "O", "O", "O", "O", "Zn", "Zn", "Zn", "Zn", "Zn", "Zn", "O", "Zn", "Ca", "Ca", "Zn", "O", "O", "O", "Ca", "Ca", "Ca", "O", "O", "O", "Ca", "Ca", "Ca", "N", "N", "N", "Ca", "Ca", "Ca", "Ca", "Ca", "Ca", "N", "N", "N", "Ca", "Ca", "Ca"], "cartesian_positions_angstrom": [[2.828, 5.433, -13.964], [3.313, 1.969, -13.914], [3.17, 3.694, -12.391], [4.724, 0.851, -12.392], [4.798, 2.763, -10.956], [3.168, 5.57, -10.845], [1.677, 2.856, -10.806], [0.05, 5.624, -10.803], [0.061, 1.897, -10.225], [-1.575, 4.702, -10.199], [3.178, 1.836, -10.026], [1.57, 4.645, -9.984], [0.005, 1.876, -8.242], [-1.615, 4.673, -8.231], [3.236, 1.867, -8.105], [1.613, 4.674, -8.068], [0.023, 0.017, -7.532], [-1.598, 2.811, -7.532], [-0.028, 5.599, -7.473], [1.596, 2.788, -7.478], [0.006, 0.008, -5.564], [4.863, 2.807, -5.566], [-0.006, 5.61, -5.522], [1.615, 2.801, -5.526], [1.627, 4.679, -4.904], [3.245, 1.875, -4.9], [-1.628, 4.67, -4.896], [-0.007, 1.867, -4.894], [1.619, 4.675, -2.929], [3.239, 1.87, -2.929], [-1.619, 4.675, -2.929], [0.0, 1.87, -2.929], [0.0, 0.0, -2.296], [4.858, 2.805, -2.296], [0.0, 5.61, -2.296], [1.619, 2.805, -2.296], [0.0, 0.0, -0.316], [4.858, 2.805, -0.316], [0.0, 5.61, -0.316], [1.619, 2.805, -0.316], [1.619, 4.675, 0.316], [3.239, 1.87, 0.316], [-1.619, 4.675, 0.316], [0.0, 1.87, 0.316], [1.619, 4.675, 2.296], [3.239, 1.87, 2.296], [-1.619, 4.675, 2.296], [0.0, 1.87, 2.296], [0.0, 0.0, 2.929], [4.858, 2.805, 2.929], [0.0, 5.61, 2.929], [1.619, 2.805, 2.929], [-0.02, -0.023, 4.932], [4.881, 2.82, 4.904], [-0.045, 5.621, 4.98], [1.651, 2.81, 4.897], [1.574, 4.678, 5.423], [3.393, 1.845, 5.743], [-1.622, 4.636, 5.737], [-0.03, 1.87, 5.502], [1.607, 2.568, 7.179], [0.436, 0.423, 7.603], [5.121, 0.785, 8.348], [1.483, 4.561, 8.508], [2.964, 1.043, 9.239], [-0.409, 2.591, 9.312], [-2.75, 3.597, 7.939], [0.465, 4.617, 10.194], [3.951, 2.936, 10.05], [0.965, 1.159, 10.415], [-1.535, 4.76, 11.532], [1.835, 2.907, 11.652], [5.163, 0.893, 11.7], [3.033, 1.004, 12.794], [-0.38, 2.824, 12.77], [2.893, 4.743, 12.766], [4.03, 2.812, 14.222], [0.7, 4.748, 14.245], [0.787, 1.006, 14.28], [-1.385, 4.744, 15.699], [5.086, 0.991, 15.718], [1.833, 2.842, 15.693], [2.925, 0.991, 16.699], [-0.322, 2.868, 16.688], [2.923, 4.714, 16.656], [-1.424, 4.711, 21.146], [5.135, 0.953, 21.021], [1.79, 2.766, 21.013], [2.964, 0.953, 21.972], [-0.333, 2.829, 22.212], [2.876, 4.636, 21.975], [3.845, 2.628, 23.38], [0.986, 4.718, 23.384], [0.528, 1.348, 23.798]]}, "structure_relaxed_in_r2scan": {"lattice_angstrom": [[6.478, 0.0, 0.0], [-3.239, 5.61, 0.0], [-1.192, 0.954, 38.809]], "species": ["O", "O", "Ca", "Ca", "O", "O", "O", "O", "Zn", "Zn", "Zn", "Zn", "O", "O", "O", "O", "Zn", "Zn", "Zn", "Zn", "O", "O", "O", "O", "Zn", "Zn", "Zn", "Zn", "O", "O", "O", "O", "Zn", "Zn", "Zn", "Zn", "O", "O", "O", "O", "Zn", "Zn", "Zn", "Zn", "O", "O", "O", "O", "Zn", "Zn", "Zn", "Zn", "O", "O", "O", "O", "Zn", "Zn", "Zn", "Zn", "Zn", "Zn", "O", "Zn", "Ca", "Ca", "Zn", "O", "O", "O", "Ca", "Ca", "Ca", "O", "O", "O", "Ca", "Ca", "Ca", "N", "N", "N", "Ca", "Ca", "Ca", "Ca", "Ca", "Ca", "N", "N", "N", "Ca", "Ca", "Ca"], "cartesian_positions_angstrom": [[2.806, 5.426, -13.953], [3.307, 1.967, -13.909], [3.166, 3.691, -12.419], [4.695, 0.841, -12.418], [4.802, 2.764, -10.961], [3.169, 5.568, -10.837], [1.681, 2.857, -10.808], [0.055, 5.622, -10.79], [0.06, 1.896, -10.241], [-1.577, 4.703, -10.207], [3.187, 1.842, -10.034], [1.58, 4.647, -9.983], [0.005, 1.876, -8.245], [-1.616, 4.671, -8.227], [3.236, 1.867, -8.107], [1.613, 4.672, -8.061], [0.024, 0.018, -7.539], [-1.596, 2.81, -7.536], [-0.028, 5.599, -7.478], [1.596, 2.784, -7.482], [0.007, 0.006, -5.565], [4.864, 2.807, -5.565], [-0.007, 5.609, -5.522], [1.615, 2.8, -5.525], [1.627, 4.68, -4.905], [3.246, 1.875, -4.9], [-1.628, 4.671, -4.896], [-0.007, 1.867, -4.894], [1.619, 4.675, -2.929], [3.239, 1.87, -2.929], [-1.619, 4.675, -2.929], [0.0, 1.87, -2.929], [0.0, 0.0, -2.296], [4.858, 2.805, -2.296], [0.0, 5.61, -2.296], [1.619, 2.805, -2.296], [0.0, 0.0, -0.316], [4.858, 2.805, -0.316], [0.0, 5.61, -0.316], [1.619, 2.805, -0.316], [1.619, 4.675, 0.316], [3.239, 1.87, 0.316], [-1.619, 4.675, 0.316], [0.0, 1.87, 0.316], [1.619, 4.675, 2.296], [3.239, 1.87, 2.296], [-1.619, 4.675, 2.296], [0.0, 1.87, 2.296], [0.0, 0.0, 2.929], [4.858, 2.805, 2.929], [0.0, 5.61, 2.929], [1.619, 2.805, 2.929], [-0.016, -0.023, 4.906], [4.891, 2.836, 4.893], [-0.044, 5.631, 4.982], [1.657, 2.821, 4.894], [1.579, 4.691, 5.422], [3.394, 1.866, 5.757], [-1.63, 4.654, 5.762], [-0.028, 1.866, 5.5], [1.579, 2.584, 7.184], [0.407, 0.44, 7.617], [5.155, 0.761, 8.518], [1.539, 4.535, 8.603], [2.973, 1.034, 9.242], [-0.417, 2.606, 9.364], [-2.754, 3.546, 7.893], [0.468, 4.602, 10.24], [3.895, 3.018, 9.952], [0.999, 1.161, 10.396], [-1.529, 4.778, 11.547], [1.829, 2.886, 11.673], [5.156, 0.845, 11.701], [3.028, 1.002, 12.772], [-0.397, 2.8, 12.746], [2.902, 4.729, 12.777], [4.034, 2.813, 14.223], [0.701, 4.736, 14.262], [0.771, 0.994, 14.289], [-1.386, 4.736, 15.682], [5.081, 0.986, 15.703], [1.824, 2.84, 15.676], [2.92, 0.991, 16.697], [-0.324, 2.855, 16.695], [2.919, 4.709, 16.655], [-1.427, 4.717, 21.142], [5.129, 0.958, 20.965], [1.79, 2.77, 20.959], [2.964, 0.96, 21.965], [-0.334, 2.826, 22.196], [2.866, 4.637, 21.96], [3.842, 2.639, 23.345], [0.978, 4.727, 23.348], [0.531, 1.345, 23.756]]}}], "notes_on_the_results": {"notes": ["in cell 1 one or more of the contact's atoms have at least four O neighbours, as in their oxide, which the mixed layer's thickness can miss; the barrier is that of this reacted interface", "in cell 1 the two interfaces together hold much more O than the semiconductor's formula gives, as the search could add and remove atoms; a real contact with less O to draw on could have another barrier", "at electron barriers under 0.37 eV the Fermi level is inside r²SCAN's own conduction band, whose electrons may hold the barrier up", "in its cell the two crystals have mixed, so the interface isn't abrupt: the barrier there is that of the mixed layer found, and not of the contact's own crystal and face, and the interface energy includes the heat of that reaction, as far as this thin cell and short search let it go", "the search could add or remove atoms at the chemical potentials given, as if from a reservoir, and the interface energy includes what that gained; had the two crystals been their only source, with pure elements left over, the same cells would give −1.97 J/m², or less if those elements reacted in turn"]}, "run_times": ["structure search with the learned potential PET-MAD (94 atoms): 593 s on 16 vCPUs (AMD EPYC).", "r²SCAN relaxation in our DFT code (94 atoms): 60 s on 16 vCPUs (Intel Xeon).", "r²SCAN single point in our DFT code (94 atoms): 363 s on 16 vCPUs (Intel Xeon)."]}